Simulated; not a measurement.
{"formula": "Ca2IrZn3", "space_group": "R-3m", "property": "Bader charges", "method": {"name": "r²SCAN, with Bader's analysis of the density", "program": "our DFT code", "known_error": "In our tests on over 100 crystals, our DFT code's and VASP's mean charges of an element differed by 0.01 e in the median, and by about 0.3 e at most, in perchlorates, where our DFT code's match a calculation with all the electrons."}, "notes": ["A Bader charge is not an oxidation state: in a salt it's usually smaller, and in an alloy it also counts how the atoms share the space.", "Our own script averages the atoms' charges, and gives any maximum of the density on a bond between two like atoms of a non-metal or metalloid to those atoms.", "Electrons between the atoms, as in an electride, count as an atom's unless the density has a maximum there.", "The values leave out spin–orbit coupling."], "values": {"mean_charges_e": {"Ca": 1.31, "Ir": -1.59, "Zn": -0.34}, "mean_basin_volumes_Å3": {"Ca": 13.6, "Ir": 27.5, "Zn": 18.5}}, "structure": {"cell": {"a": 5.397, "c": 13.117}, "sites": [["Ca", "6c", 0, 0, 0.3714], ["Ir", "3a", 0, 0, 0], ["Zn", "9d", 0.5, 0, 0.5]], "relaxed_in": "r²SCAN", "starting_structure": "a calculated one, made by putting other elements into a structure from the Materials Project or the Crystallography Open Database and relaxing it with the learned potential PET-OMat"}, "ground_state": {"method": "r²SCAN", "program": "our DFT code", "energy_above_hull_meV_per_atom": 27, "magnetic_order": "none"}, "notes_on_the_results": {"notes": ["The remaining notes are on the crystal's structure and ground state.", "The crystal lies 27 meV per atom above another structure of this formula, one from Alexandria in space group P6_3/mmc."]}, "run_times": {"this_property": ["Our DFT code, r²SCAN single point with Bader charges (6 atoms, 9×9×9 k-mesh): 18 s on 4 vCPUs (AMD EPYC)."]}}